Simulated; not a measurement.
{"formula": "SrZn2", "space_group": "Imma", "property": "plasma frequency and Fermi velocity", "method": {"name": "r²SCAN", "program": "The DFT code and BoltzTraP2 26.3.1", "known_error": "In our tests on 28 metals, its plasma frequencies missed the measured ones by 13% in the median and were mostly too high, most of all in the magnets Fe and FeSn, at 1.7 and 2.6 times the measured."}, "notes": ["BoltzTraP2 interpolated the bands from 662 irreducible k-points. The sums over the Fermi surface are at 300 K, without spin–orbit coupling. The plasma frequency is Drude's, unscreened. All electrons are taken to have one mean free path λ, which isn't calculated. Correlations that make electrons heavier are left out."], "structure": {"cell": {"a": 4.752, "b": 7.712, "c": 7.639}, "sites": [["Sr", "4e", 0, 0.25, 0.0547], ["Zn", "8h", 0, 0.0702, 0.6625]], "relaxed_in": "r²SCAN", "starting_structure": "a measured one from the Crystallography Open Database"}, "values": {"plasma_frequency_eV": 3.67, "rms_fermi_velocity_1e5_m_per_s": 4.76, "resistivity_times_mean_free_path_1e-16_ohm_m2": 20.3, "lowest_plasma_frequency_eV": 3.4, "highest_plasma_frequency_eV": 3.92, "resistivity_times_mean_free_path_along_best_axis_1e-16_ohm_m2": 20.1, "resistivity_times_mean_free_path_along_worst_axis_1e-16_ohm_m2": 20.6}, "ground_state": {"method": "r²SCAN", "program": "dft", "energy_above_hull_meV_per_atom": 0, "magnetic_order": "none"}, "notes_on_the_results": {"notes": ["The plasma frequency is 3.92 eV along a, 3.66 along c and 3.40 along b, with a root mean square of 3.67.", "The resistivity times λ is 20.1 × 10⁻¹⁶ Ω m² along b, 20.2 along c and 20.6 along a, with a harmonic mean of 20.3."]}, "run_times": {"this_property": ["r²SCAN single point with band energies (6 atoms, 320 k-points, bands at 102 k-points): 7 s on 4 vCPUs (AMD EPYC).", "r²SCAN single point with band energies, 4 runs (6 atoms, 320 k-points): from 7 s (bands at 320 k-points) to 16 s (bands at 231 k-points) on 16 vCPUs, summing to 44 s.", "BoltzTraP2, band interpolation and Boltzmann transport, 3 runs (6 atoms, 4 bands): from 7 s (102 irreducible k-points) to 9 s (662 irreducible k-points) on 4 vCPUs (Intel Xeon), summing to 24 s.", "Together these used 14 vCPU-minutes."]}}